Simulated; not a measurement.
{"material": "amorphous SiO₂/largely crystalline HfO₂ with an oxide layer of 75% Mg and 25% Y", "family": "dipole layers between amorphous silica and largely crystalline hafnia", "design": {"dopant": "Mg", "codopant": "Y", "share": 25}, "added_cations_1e14_per_cm2": {"Mg": 5.44, "Y": 1.81}, "method": "Learned potentials made this structure. NEP89 quenched the two films, and PET-MAD relaxed them, and then, with every mass set to 25 u, melted the middle of the stack at 5000 K, held it at 3200 K for 4.5 ps, cooled it to 1400 K in 9 ps and then to 100 K, and relaxed it. r²SCAN at 500 eV (PAW, Γ point, dipole correction) then relaxed it for up to 12 steps, towards 0.12 eV/Å. Atoms tagged 0 stayed where the potentials put them, and those tagged 2 moved as one body. The undoped stacks' and crystalline oxides' values were calculated beforehand in the DFT code, with the same PAW files. A threshold shift is the vacuum step of a blank, which is the same stack with a layer of HfO₂, less this stack's.", "check_against_measurements": "This method missed its check: for six elements, differences between mean shifts were 0.32 V off, where 0.25 was allowed and predicting no change gives 0.44. That supports a large change's direction, and not its size. The other quantities are unchecked. Measured with Y alone, in other stacks: −0.14 V for 0.1 nm of its oxide, and −0.22 V for 0.7 nm (Zheng et al., IEEE Transactions on Electron Devices, 2022).", "limits": "There is no silicon channel, gate metal or fixed charge, and the layer was put at the interface by hand. The potentials have no explicit long-range electrostatics. PET-MAD's energies favour large dipoles more than r²SCAN's do, so it probably exaggerates differences between layers. The slab's free faces can set its gap. The melt's height is fixed by an assumed volume for each oxide, which the added thickness mostly repeats.", "note": "This is one small glass. Its step scatters from glass to glass by 0.6 to 1.2 V, depending on the layer, so only the mean of many is a prediction. A state's shares are as the DFT code divides it among the atoms, and another division would give other shares.", "zero_of_the_shifts": "The blank only adds HfO₂ to HfO₂, which should shift nothing, yet its vacuum step lies 0.26 ± 0.05 V from that of the stack with no layer, for an unknown cause. So the zero of these shifts is unsure by about that much, and those from the blank were mostly more negative than the measured ones.", "threshold_shift_of_all_cells_V": {"mean": -0.3, "standard_error": 0.068, "cells": 128, "mean_from_the_stack_with_no_layer": -0.035}, "r2SCAN": {"vacuum_step_hafnia_less_silica_eV": -0.074, "slab_gap_eV": 4.028, "highest_filled_state_shares": {"O": 0.95, "Si": 0.0, "Hf": 0.05, "Mg": 0.0, "Y": 0.0}, "lowest_empty_state_shares": {"O": 0.64, "Si": 0.25, "Hf": 0.02, "Mg": 0.06, "Y": 0.04}, "threshold_shift_V": -1.534, "largest_force_left_eV_per_angstrom": 0.086, "dopants": {"Mg": {"effective_coordination_number": 4.17, "oxygen_bond_angstrom": 2.023, "share_of_its_oxygens_on_Si": 0.43, "share_of_its_oxygens_on_Hf": 0.62}, "Y": {"effective_coordination_number": 5.28, "oxygen_bond_angstrom": 2.233, "share_of_its_oxygens_on_Si": 0.55, "share_of_its_oxygens_on_Hf": 0.55}}, "Si_O_Si_bridges": 41, "oxygens_on_one_Si": 13, "O_O_bonds": 0}, "structure_from_the_learned_potentials": {"cell_angstrom": [10.5, 10.5, 28.0], "elements": "O O O Si O Si O Si O O O Si Si O Si O Si O O Si O O O Si Si O O O Si Si O Si O Si O Si O Si O Si O O Si O Si O O O O Si O O O O O O O O O O Si O Si O Si O O O O O Si O Hf Hf O Hf O O O O O O Hf O Hf Hf O Hf O Hf O O O O O Hf Hf Hf O O Hf O Hf O O O O Hf Hf O O O Hf O O O Hf O O Hf O O O Hf O O O O O O Hf O Hf O O O Hf O O Hf O O Hf O O O Mg Y Mg O O Mg Y O O Mg Mg O O O Mg", "tags": "11101001101000111110100100000011100101010110010010110101001111001000111022211212212212111122111211121212112121212212112221222121211121221212122111111111111111111", "positions_angstrom": [[2.372, 5.939, 9.756], [6.072, 4.298, 14.63], [4.706, 0.114, 9.67], [3.048, 6.274, 8.348], [5.665, 5.709, 9.583], [3.704, 4.766, 5.883], [3.866, 1.414, 7.394], [5.467, 9.502, 10.597], [8.497, 5.694, 12.537], [5.513, 8.206, 5.268], [6.212, 6.73, 13.513], [8.765, 9.824, 6.201], [5.03, 0.634, 8.21], [2.208, 0.648, 5.444], [2.75, 9.242, 11.491], [6.46, 10.397, 11.454], [5.63, 7.169, 8.88], [8.276, 8.278, 13.168], [8.322, 1.416, 9.8], [8.962, 6.721, 6.392], [3.938, 4.843, 11.398], [8.94, 5.704, 7.672], [10.147, 10.12, 5.357], [2.387, 4.874, 10.957], [7.987, 1.631, 8.188], [7.657, 6.452, 5.422], [0.04, 3.918, 8.829], [5.44, 9.821, 7.319], [5.764, 9.775, 5.712], [8.961, 4.293, 8.468], [2.78, 10.435, 12.619], [7.846, 6.806, 13.635], [10.25, 10.161, 9.757], [3.611, 1.467, 5.793], [2.461, 5.691, 5.28], [5.262, 4.507, 10.572], [8.666, 0.412, 7.391], [9.573, 0.78, 10.732], [1.766, 6.825, 7.527], [1.161, 10.403, 8.967], [6.324, 6.992, 7.466], [8.281, 4.476, 10.027], [2.204, 0.301, 14.11], [6.371, 1.542, 8.26], [6.106, 6.777, 5.86], [1.821, 8.05, 12.023], [8.414, 3.063, 7.538], [5.112, 5.533, 5.457], [5.953, 6.281, 16.947], [1.471, 6.856, 5.918], [6.275, 8.342, 9.778], [2.233, 9.787, 10.02], [4.819, 0.511, 5.117], [1.484, 5.213, 12.207], [8.879, 8.308, 6.797], [5.516, 3.031, 10.183], [3.632, 4.993, 7.504], [3.628, 3.132, 5.471], [4.288, 8.734, 11.382], [0.005, 2.098, 10.881], [5.549, 5.253, 13.44], [8.206, 6.594, 15.186], [1.202, 9.896, 5.863], [1.726, 8.403, 5.383], [7.96, 4.426, 11.658], [1.096, 9.805, 7.467], [4.09, 7.516, 8.547], [7.354, 10.024, 5.384], [7.871, 2.93, 12.227], [1.296, 1.513, 8.721], [0.855, 2.76, 9.655], [10.402, 6.494, 5.65], [4.24, 9.496, 22.449], [9.496, 9.492, 22.462], [5.386, 0.743, 22.883], [5.364, 9.628, 18.749], [6.331, 4.248, 19.227], [0.46, 2.491, 21.065], [4.008, 5.357, 13.896], [5.712, 5.995, 21.064], [5.382, 4.246, 22.879], [6.83, 2.011, 16.824], [4.236, 5.993, 22.449], [8.242, 2.492, 20.879], [10.208, 9.424, 18.829], [1.577, 0.743, 21.347], [6.6, 0.713, 19.21], [1.894, 5.942, 14.031], [6.265, 9.564, 17.01], [2.297, 7.47, 17.458], [0.463, 9.493, 21.066], [8.237, 5.995, 20.878], [2.991, 6.795, 15.641], [0.75, 4.27, 19.326], [1.267, 7.677, 19.249], [1.572, 7.742, 21.343], [4.488, 5.311, 16.069], [5.689, 2.5, 18.314], [0.654, 6.322, 17.172], [2.946, 0.748, 22.822], [2.543, 0.307, 17.497], [0.139, 7.738, 22.877], [5.379, 5.973, 18.869], [5.382, 7.744, 22.88], [4.553, 3.687, 17.144], [9.995, 3.537, 17.092], [8.2, 0.744, 22.84], [10.174, 6.1, 18.957], [4.237, 2.493, 22.451], [0.201, 6.911, 14.332], [2.985, 5.99, 20.86], [1.258, 4.53, 15.166], [1.573, 4.241, 21.344], [2.991, 9.504, 20.862], [4.325, 0.964, 18.105], [5.717, 9.496, 21.07], [0.238, 2.437, 18.59], [9.36, 1.18, 15.413], [2.942, 4.245, 22.818], [9.494, 2.489, 22.461], [0.457, 5.99, 21.061], [8.709, 5.85, 17.603], [8.197, 7.744, 22.835], [6.828, 4.244, 21.361], [0.139, 4.24, 22.879], [9.275, 3.871, 14.66], [2.99, 2.491, 20.861], [3.289, 0.124, 15.371], [2.943, 7.745, 22.812], [9.451, 0.859, 18.617], [0.287, 2.637, 15.325], [1.396, 1.868, 16.942], [9.491, 5.99, 22.46], [1.625, 1.79, 14.1], [8.196, 4.243, 22.835], [8.246, 9.501, 20.879], [9.768, 5.434, 15.898], [0.143, 0.74, 22.882], [9.239, 7.81, 19.287], [6.832, 0.745, 21.364], [6.252, 4.808, 11.924], [5.716, 2.494, 21.071], [6.827, 7.744, 21.361], [3.599, 6.02, 18.035], [2.144, 3.42, 10.306], [6.226, 7.769, 19.203], [5.314, 0.082, 15.596], [10.448, 8.588, 12.866], [7.514, 10.054, 13.007], [8.943, 9.21, 17.134], [9.231, 0.058, 12.106], [7.887, 0.415, 17.443], [7.548, 2.483, 14.744], [1.467, 0.675, 19.2], [6.552, 0.62, 14.254], [10.192, 9.946, 15.854], [7.679, 7.569, 17.134], [1.094, 9.34, 17.186], [3.602, 8.994, 17.946], [0.933, 9.776, 14.357], [6.692, 1.788, 10.994]]}, "structure_after_r2SCAN": {"cell_angstrom": [10.5, 10.5, 28.0], "elements": "O O O Si O Si O Si O O O Si Si O Si O Si O O Si O O O Si Si O O O Si Si O Si O Si O Si O Si O Si O O Si O Si O O O O Si O O O O O O O O O O Si O Si O Si O O O O O Si O Hf Hf O Hf O O O O O O Hf O Hf Hf O Hf O Hf O O O O O Hf Hf Hf O O Hf O Hf O O O O Hf Hf O O O Hf O O O Hf O O Hf O O O Hf O O O O O O Hf O Hf O O O Hf O O Hf O O Hf O O O Mg Y Mg O O Mg Y O O Mg Mg O O O Mg", "tags": "11101001101000111110100100000011100101010110010010110101001111001000111022211212212212111122111211121212112121212212112221222121211121221212122111111111111111111", "positions_angstrom": [[2.416, 5.962, 9.774], [6.184, 4.619, 14.531], [4.698, 0.082, 9.654], [3.048, 6.274, 8.348], [5.63, 5.672, 9.516], [3.704, 4.766, 5.883], [3.866, 1.414, 7.394], [5.537, 9.512, 10.572], [8.574, 5.936, 12.379], [5.513, 8.206, 5.268], [6.332, 7.007, 13.312], [8.765, 9.824, 6.201], [5.03, 0.634, 8.21], [2.208, 0.648, 5.444], [2.856, 9.28, 11.484], [6.542, 10.413, 11.395], [5.625, 7.156, 8.877], [8.404, 8.511, 13.049], [8.352, 1.491, 9.794], [8.962, 6.721, 6.392], [3.987, 4.759, 11.38], [8.94, 5.704, 7.672], [10.147, 10.12, 5.357], [2.442, 4.86, 10.947], [7.987, 1.631, 8.188], [7.657, 6.452, 5.422], [0.04, 3.918, 8.829], [5.44, 9.821, 7.319], [5.764, 9.775, 5.712], [8.961, 4.293, 8.468], [2.864, 10.601, 12.446], [7.96, 7.041, 13.493], [10.284, 10.2, 9.835], [3.611, 1.467, 5.793], [2.461, 5.691, 5.28], [5.323, 4.494, 10.566], [8.666, 0.412, 7.391], [9.599, 0.898, 10.722], [1.766, 6.825, 7.527], [1.178, 10.384, 8.982], [6.324, 6.992, 7.466], [8.295, 4.581, 9.973], [2.326, 0.618, 13.919], [6.371, 1.542, 8.26], [6.106, 6.777, 5.86], [1.99, 8.103, 12.172], [8.414, 3.063, 7.538], [5.112, 5.533, 5.457], [6.045, 6.663, 16.771], [1.471, 6.856, 5.918], [6.308, 8.324, 9.754], [2.234, 9.68, 10.0], [4.819, 0.511, 5.117], [1.541, 5.254, 12.172], [8.879, 8.308, 6.797], [5.673, 3.021, 10.247], [3.632, 4.993, 7.504], [3.628, 3.132, 5.471], [4.376, 8.746, 11.389], [0.071, 2.172, 10.863], [5.651, 5.538, 13.336], [8.285, 6.85, 15.044], [1.202, 9.896, 5.863], [1.726, 8.403, 5.383], [8.029, 4.623, 11.597], [1.096, 9.805, 7.467], [4.09, 7.516, 8.547], [7.354, 10.024, 5.384], [8.012, 3.153, 12.213], [1.329, 1.492, 8.726], [0.906, 2.782, 9.617], [10.402, 6.494, 5.65], [4.536, 9.958, 22.206], [9.793, 9.954, 22.218], [5.683, 1.206, 22.64], [5.536, 10.067, 18.532], [6.488, 4.72, 19.001], [0.757, 2.954, 20.822], [4.111, 5.707, 13.742], [6.009, 6.457, 20.821], [5.679, 4.708, 22.635], [6.928, 2.395, 16.606], [4.532, 6.455, 22.206], [8.539, 2.954, 20.635], [10.392, 9.862, 18.662], [1.874, 1.206, 21.104], [6.803, 1.159, 18.988], [2.018, 6.367, 13.803], [6.42, 10.013, 16.8], [2.435, 7.954, 17.195], [0.76, 9.955, 20.823], [8.534, 6.457, 20.635], [3.096, 7.258, 15.392], [0.996, 4.721, 19.086], [1.483, 8.149, 19.026], [1.869, 8.204, 21.1], [4.537, 5.714, 15.934], [5.856, 2.947, 18.133], [0.791, 6.797, 16.966], [3.243, 1.21, 22.579], [2.728, 0.749, 17.274], [0.436, 8.2, 22.633], [5.475, 6.418, 18.694], [5.679, 8.206, 22.637], [4.641, 4.097, 17.023], [10.16, 3.944, 16.879], [8.497, 1.206, 22.597], [10.381, 6.538, 18.772], [4.534, 2.955, 22.208], [0.258, 7.231, 14.161], [3.282, 6.452, 20.617], [1.458, 4.948, 15.031], [1.87, 4.704, 21.101], [3.288, 9.966, 20.618], [4.523, 1.393, 17.862], [6.014, 9.958, 20.827], [0.464, 2.887, 18.362], [9.547, 1.623, 15.24], [3.24, 4.707, 22.574], [9.791, 2.951, 22.218], [0.754, 6.452, 20.818], [8.877, 6.239, 17.47], [8.494, 8.206, 22.592], [7.124, 4.706, 21.117], [0.436, 4.702, 22.636], [9.476, 4.272, 14.443], [3.287, 2.953, 20.617], [3.433, 0.516, 15.159], [3.24, 8.208, 22.569], [9.678, 1.305, 18.401], [0.514, 3.07, 15.079], [1.604, 2.32, 16.7], [9.788, 6.452, 22.217], [1.779, 2.118, 13.826], [8.493, 4.705, 22.591], [8.543, 9.963, 20.636], [9.924, 5.81, 15.752], [0.44, 1.203, 22.638], [9.444, 8.246, 19.089], [7.129, 1.207, 21.121], [6.325, 4.976, 11.85], [6.013, 2.956, 20.828], [7.124, 8.207, 21.118], [3.698, 6.471, 17.799], [2.214, 3.441, 10.215], [6.411, 8.196, 18.954], [5.475, 0.672, 15.48], [10.533, 8.89, 12.754], [7.544, 10.227, 13.02], [9.087, 9.636, 16.967], [9.226, 0.3, 12.133], [8.061, 0.854, 17.295], [7.764, 2.878, 14.595], [1.713, 1.154, 18.979], [6.63, 1.084, 13.992], [10.333, 10.406, 15.707], [7.823, 7.955, 17.026], [1.254, 9.811, 16.983], [3.778, 9.433, 17.723], [1.043, 10.121, 14.202], [6.782, 1.861, 11.246]]}, "run_times": ["melt and quench of 2 cells with the learned potential PET-MAD, 64 runs (161 atoms): 2,203 to 5,291 s each on 4 vCPUs (AMD EPYC, Intel Xeon).", "r²SCAN relaxation, 128 runs (161 atoms): 107 to 1,640 s each on 16 vCPUs (AMD EPYC, Intel Xeon).", "HSE06 single point, 4 runs (161 atoms): 355 to 599 s each on 16 vCPUs (AMD EPYC)."]}